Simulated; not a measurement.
{"formula": "Zr2MnRu", "space_group": "P4/mmm", "property": "plasma frequency and Fermi velocity", "method": {"name": "r²SCAN", "program": "The DFT code and BoltzTraP2 26.3.1", "known_error": "In our tests on 28 metals, its plasma frequencies missed the measured ones by 13% in the median and were mostly too high, most of all in the magnets Fe and FeSn, at 1.7 and 2.6 times the measured."}, "notes": ["BoltzTraP2 interpolated the bands from 932 irreducible k-points. The sums over the Fermi surface are at 300 K, without spin–orbit coupling. The plasma frequency is Drude's, unscreened. All electrons are taken to have one mean free path λ, which isn't calculated. Correlations that make electrons heavier are left out.", "These are the figures of the magnetic order that is given, and can change much with that order.", "The remaining notes are on the crystal's structure and ground state.", "r²SCAN can give a metal moments that are too large, or that the real one lacks, and can choose the wrong order."], "structure": {"cell": {"a": 4.652, "c": 3.253}, "sites": [["Zr", "2e", 0, 0.5, 0.5], ["Mn", "1a", 0, 0, 0], ["Ru", "1c", 0.5, 0.5, 0]], "relaxed_in": "r²SCAN", "starting_structure": "a calculated one from the Alexandria database"}, "values": {"plasma_frequency_eV": 3.43, "rms_fermi_velocity_1e5_m_per_s": 3.25, "resistivity_times_mean_free_path_1e-16_ohm_m2": 14.9, "lowest_plasma_frequency_eV": 3.28, "highest_plasma_frequency_eV": 3.7, "resistivity_times_mean_free_path_along_best_axis_1e-16_ohm_m2": 13.9, "resistivity_times_mean_free_path_along_worst_axis_1e-16_ohm_m2": 15.4}, "ground_state": {"method": "r²SCAN", "program": "dft", "energy_above_hull_meV_per_atom": 90, "magnetic_order": "antiferromagnetic"}, "notes_on_the_results": {"notes": ["The plasma frequency is 3.28 eV in the ab plane and 3.70 along c, with a root mean square of 3.43. On their own k-mesh, these sums have 0.75 states per eV and atom at the Fermi level.", "The resistivity times λ is 15.4 × 10⁻¹⁶ Ω m² in the ab plane and 13.9 along c, with a harmonic mean of 14.9."]}, "run_times": {"this_property": ["r²SCAN single point with band energies, 8 runs (8 atoms, 648 k-points, spin-polarised): from 22 s (bands at 64 k-points) to 40 s (bands at 320 k-points) on 16 vCPUs (Intel Xeon), summing to 4.2 min.", "BoltzTraP2, band interpolation and Boltzmann transport, 4 runs (8 atoms): from 5 s (12 bands, 64 irreducible k-points) to 14 s (14 bands, 932 irreducible k-points) on 4 vCPUs (AMD EPYC), summing to 33 s.", "Together these used 70 vCPU-minutes."]}}